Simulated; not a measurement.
{"formula": "La3Ni2In3", "space_group": "C2/m", "property": "orbital make-up of the electronic states", "method": {"name": "r²SCAN, with Löwdin's projections of the states", "program": "our DFT code", "known_error": "In our tests on 61 crystals, our DFT code and VASP agreed within 0.05 eV on a centre and 1 point on a share nine times in ten, but another choice of orbitals often changes a share by 10 to 60% of itself, and typically moves a centre by 0.1 eV, or by 0.3 for an early metal's d and 0.7 for a metal's p."}, "notes": ["Our DFT code projects the states on free atoms' orbitals, made orthogonal by Löwdin's method, and our own script averages over energy, so counts and shares are approximate.", "A shell's centre is the mean energy of the middle 80% of its filled states, over all its element's atoms, and its marks are the means around their 10% and 90% points. Its count includes its share of the bonds, so a formally empty shell has one too.", "Energies are from the Fermi level, and states are counted down to −12 eV, or −17 for La 5d, In 5s and In 5p. A shell may have gaps between its marks, so its centre is a mean and needn't be a level. Weight in a distant band can pull a mark far out, and the centre too.", "Densities of states are of both spins, and are converged to about 5%, except beside narrow peaks and in dips. Those at the Fermi level are averaged over about 0.1 eV, so beside a steep edge they take in its tail.", "The rest of the states lies in shells that aren't named, such as most elements' outer s, or in no orbital, as between the atoms. Most metals' empty p shells aren't projected on, so their neighbours' counts and shares take in part of that weight.", "The d shell of La is wide enough to take in part of the neighbours' states, so its weight in the filled states and at the Fermi level can be too high.", "The f shell of La is empty in the free atom, so its count is mixed in from other states, and its weight in the filled states and at the Fermi level depends much on the projection.", "These states are calculated without spin–orbit coupling, which would split In 5p."], "structure": {"cell": {"a": 17.161, "b": 4.58, "c": 5.173, "beta": 100.49}, "sites": [["La", "2a", 0, 0, 0], ["La", "4i", 0.1645, 0, 0.5878], ["Ni", "4i", 0.2195, 0, 0.0979], ["In", "2d", 0, 0.5, 0.5], ["In", "4i", 0.3579, 0, 0.9293]], "relaxed_in": "r²SCAN", "starting_structure": "a calculated one from the Open Quantum Materials Database"}, "values": {"filled_shells": {"La 5d": {"electrons_per_atom": 2.2, "centre_eV": -2.07, "lower_mark_eV": -5.4, "upper_mark_eV": -0.3}, "La 4f": {"electrons_per_atom": 0.2, "centre_eV": -1.42, "lower_mark_eV": -3.2, "upper_mark_eV": -0.2}, "Ni 3d": {"electrons_per_atom": 8.9, "centre_eV": -1.99, "lower_mark_eV": -2.7, "upper_mark_eV": -1.1}, "In 5s": {"electrons_per_atom": 1.2, "centre_eV": -5.65, "lower_mark_eV": -6.9, "upper_mark_eV": -2.9}, "In 5p": {"electrons_per_atom": 2.1, "centre_eV": -1.89, "lower_mark_eV": -4.4, "upper_mark_eV": -0.4}}, "states_at_the_fermi_level_per_eV_per_atom": 0.61, "mean_states_per_eV_per_atom_in_ranges_from_the_fermi_level": {"−1.5 to 0 eV": 0.86, "−0.3 to 0 eV": 0.75, "0 to 0.3 eV": 0.67, "0 to 1.5 eV": 0.74}, "shares_at_the_fermi_level_percent": {"La 5d": 45, "In 5p": 22, "Ni 3d": 18, "La 4f": 4, "In 5s": 2, "the rest": 9}, "states_at_the_fermi_level_per_eV_per_atom_of_its_element": {"La 5d": 0.74, "La 4f": 0.068, "Ni 3d": 0.44, "In 5s": 0.028, "In 5p": 0.35}}, "ground_state": {"method": "r²SCAN", "program": "our DFT code", "energy_above_hull_meV_per_atom": 23, "magnetic_order": "none"}, "notes_on_the_results": {"notes": ["Within 1.5 eV of the Fermi level the density of states, per eV and atom and averaged over about 0.1 eV, is highest (1.72) at −1.45 eV. It stays above half of that from −2.73 to −1.07 eV, which reaches beyond those 1.5 eV. Within 1.5 eV of the Fermi level it is lowest (0.53) at +0.05 eV."]}, "run_times": {"this_property": ["Our DFT code, r²SCAN single point with density of states (8 atoms, 448 k-points, 2,925-point k-mesh for the density of states): 71 s on 16 vCPUs (AMD EPYC)."]}}